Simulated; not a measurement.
{"property": "core-level binding energies and their shifts (XPS)", "surface": "bare Cu₂O(111)", "species": "Hacac (acetylacetone (enol)), adsorbed whole. 1 of its O is bonded to 1 Cu of the surface. It donates 1 hydrogen bond.", "structure_from": "r²SCAN+rVV10 in our DFT code relaxed it, after a search with a learned potential. It's the lowest structure found in which the adsorbate stays whole, and its reactions, which may lead lower, weren't searched for. In that functional it lies at -1.45 eV from the clean slab and the free adsorbate.", "series": ["Core levels after adsorption of the β-diketones on bare Cu₂O(111), changing the end groups", "Core levels after adsorption of Hacac on bare oxides, changing the oxide"], "slab": "The slab was cut from the bulk crystal, with 4 trilayers, of which the lowest 2 are held. Its back is bare and relaxed. Here its cell has 34 O, 64 Cu, 5 C and 8 H in all, on 1.24 nm², which makes 0.81 of the added species per nm². This is the stoichiometric face, whose singly bonded Cu have sunk sideways, 1.6 Å from their sites, and move easily. A face without them may be more stable, and wasn't tried. The clean face is metastable, as a rearranged form of a slab of 96 atoms lies about 0.1 eV lower in r²SCAN+rVV10.", "definition": "A binding energy is the energy that takes one electron out of that atom's core shell, with the other electrons relaxed and the nuclei held, as in the main line of an X-ray photoelectron spectrum (XPS). It counts from the clean face's vacuum level, with the substrate's own lines held where they are on the clean face, as spectra are aligned in practice. A measured spectrum counts from the sample's Fermi level, and so lies several eV lower, so it's the distances between the lines here, the substrate's included, that compare with one. A shift is this line less the other, so that a positive one is a higher binding energy. Its initial-state part is the change in the depth of the shell's Kohn–Sham level without a hole, and its final-state part is the rest, which is negative where the hole is better screened. Satellites, multiplets and vibrations are left out.", "method": "Plane-wave PAW DFT in VASP 6.6.1, in r²SCAN, HSE06 and PBEsol, all on that one structure, with a cutoff of 450 eV, real-space projectors, Gaussian smearing of 0.05 eV, the Γ point, and the Coulomb kernel cut off across the vacuum. The PAW files are O, Cu, C and H. Each energy is the difference of two self-consistent total energies, with and without the hole (ΔSCF). The hole is spherical and has no spin, and the rest of the core is frozen. The runs have no spin. The electron leaves the slab. Our own classical correction turns the thin slab, with a hole in every cell, into a thick solid with one hole. It treats the hole as a charge in a layered dielectric (after Komsa and Pasquarello, Phys. Rev. Lett. 110, 095505, 2013), whose permittivity is the slab's own answer to a field in r²SCAN. With a hole the bands' fillings are held, with few or no empty bands, so VASP's warnings of too few bands and of their order are expected. The energy is minimised until a step gains under 3 meV, or for at most 16 steps (twice, if those still gain over 30), in PBEsol from the ground state's orbitals, and then in each other functional from the last one's. That aims at the state which grows out of the ground state, though where the hole pulls an empty level down, electrons can drift into it. Charges are Bader's, from critic2, and count the hole's own. They're only a rough guide to a shift, since a hole makes its atom's basin swell, and the border between two atoms of one element moves easily. So a species' gain of Bader electrons overstates what the hole draws from the slab, most of all where its atom is bonded to the surface. A bond here is a distance within about 0.4 Å of the sum of two covalent radii.", "scale": "The calculation gives only differences, so each functional is made to match one measured line of each element, which no shift depends on: O 1s at 539.9 eV in H2O gas (as given by Ozaki et al., 2016); C 1s at 290.84 eV in CH4 gas (as given by Wang and Chong, 2025); Cu 2p3/2 at 932.7 eV from the Fermi level in copper (as given by the X-Ray Data Booklet), with HSE06 made to match r²SCAN on Cu(hfac)(vtms) gas instead. ", "known_errors": "Our lab check was on OH, water and small molecules on oxides, half of them on TiO₂. r²SCAN missed 14 measured shifts between two lines of one element in one sample by 0.30 eV on average, or 11% of their mean size (HSE06 by 0.31 eV and PBEsol by 0.29 eV), and by 1.1 at most, and had the right sign in 14 of the 14 of 0.2 eV or more. It missed 4 distances between lines of unlike elements by 0.34 eV on average, or 0.16% (HSE06 by 0.26 eV and PBEsol by 0.53 eV), and by 0.5 at most. That met our own marks. It had no case like this one, with such a species on this sort of substrate, so these values' errors may be larger. A transition metal's own line in a compound is less sure: r²SCAN missed 6 measured shifts of Ti, Cr, Fe and Co between gases by 0.45 eV on average, or 18% (HSE06 by 0.30 eV). The scale of Cu is set in a metallic crystal, and carries over to other materials less well. On such scales r²SCAN's binding energies of gases were off from measurements by -0.1 to +0.1 eV for Sn, -1.2 to -0.3 eV for Ti, -1.1 to -0.3 eV for Cr, +0.3 to +0.4 eV for Fe and +0.2 to +0.9 eV for Co (at most 0.3%), and no other element was tested. A distance between such a line and another element's has that error too, and shifts between like compounds should be surer. On the molecules by which we chose the PAW files, r²SCAN's shifts differed on average from those of all-electron PySCF, whose whole core relaxes, by 0.03 eV for O (2%; 8 molecules; 0.05 eV in the final-state part alone), 0.05 eV for C (1%; 10 molecules; 0.03 eV in the final-state part alone) and 0.09 eV for Cu (16%; 3 molecules; 0.10 eV in the final-state part alone). In tests on a few insulators and semiconductors, a line moved by 0.03 eV on average and 0.16 at most with the holes twice as far apart, at the same coverage (21 holes, in PBEsol); by 0.03 eV on average and 0.10 at most with a thicker slab (9 holes, in PBEsol); by 0.01 eV on average and 0.08 at most with a finer k-mesh (15 holes, in PBEsol); by 0.03 eV on average and 0.13 at most with a cutoff of 600 eV and exact projectors (9 holes, in r²SCAN). Between our thin slabs of one compound, the distance of the substrate's own lines from each other varies by up to about 0.4 eV (0.7 in SrTiO₃). No shift of a surface species from a free molecule was checked against measurements, and such a one also has the error of the face's vacuum level. The lines are for this coverage, and include the field of the species in the other cells. In three PBEsol tests outside metals, a quarter of the coverage moved a line by 0.14 to 0.37 eV, or 14 to 27% of the species' change to the vacuum level. A line also depends on its structure: bonds 0.02 Å shorter moved one molecule's Hf 4f by 0.22 eV.", "doubts_on_the_structure": ["Its slab is in a rearranged form, 0.1 eV below that of the clean face whose lines are given here, and its energy counts from that lower one."], "substrate": {"about": "Its own lines are of a hole on one atom near the clean slab's middle, which is only 4 Å under its outermost atoms, moved by their initial-state shifts to the mean of that element's atoms there.", "binding_energy_eV": {"Cu 2p3/2": {"r²SCAN": 937.39, "HSE06": 937.46, "PBEsol": 937.4}, "O 1s": {"r²SCAN": 535.73, "HSE06": 535.67, "PBEsol": 536.01}}, "standard_deviation_of_those_atoms'_levels_in_r²SCAN_eV": {"Cu": 0.1, "O": 0.0}, "electronic_permittivity_in_the_slab's_middle_in_r²SCAN": 9.6, "change_of_the_vacuum_level_from_the_clean_face's_in_r²SCAN_eV": -1.38}, "lines": [{"line": "O 1s", "atom": "O1", "which_is": "O in Hacac, bonded to C, and to Cu of the surface", "atoms_like_it_with_itself": 1, "bond_lengths_ang": {"C": [1.27], "surface Cu": [1.85]}, "hydrogen_bonds": ["accepted from O, 2.17 Å from the H"], "height_over_the_clean_face's_outermost_heavy_atom_ang": 1.1, "doubt": "Its energy was slow to settle, probably as electrons drifted into a level that the hole pulls down. So every functional's value may include some or all of that transfer, and a measured line may be split, or lie higher. ", "binding_energy_eV": {"r²SCAN": 537.5, "HSE06": 537.49, "PBEsol": 537.57}, "shifts": [{"from": "the substrate's own line", "eV": {"r²SCAN": 1.77, "HSE06": 1.82, "PBEsol": 1.57}, "initial-state_part_in_r²SCAN_eV": 0.51, "final-state_part_in_r²SCAN_eV": 1.26}, {"from": "free Hacac's O bonded to C", "eV": {"r²SCAN": 0.29, "HSE06": 0.31, "PBEsol": 0.25}, "initial-state_part_in_r²SCAN_eV": 2.12, "final-state_part_in_r²SCAN_eV": -1.83}], "in_r²SCAN": {"bader_charge_without_and_with_the_hole_e": [-1.2, -0.74], "species'_gain_of_bader_electrons_with_the_hole": 0.22, "correction_for_the_hole's_images_already_included_eV": 2.74}}, {"line": "C 1s", "atom": "C2", "which_is": "C in Hacac, bonded to O and 2 C", "atoms_like_it_with_itself": 2, "bond_lengths_ang": {"O": [1.27], "C": [1.41, 1.49]}, "height_over_the_clean_face's_outermost_heavy_atom_ang": 2.2, "doubt": "Its energy was slow to settle, probably as electrons drifted into a level that the hole pulls down. So every functional's value may include some or all of that transfer, and a measured line may be split, or lie higher. ", "binding_energy_eV": {"r²SCAN": 291.59, "HSE06": 292.24, "PBEsol": 291.59}, "shifts": [{"from": "free Hacac's C bonded to O and 2 C (the mean of 2 such atoms, at 292.87 eV in r²SCAN)", "eV": {"r²SCAN": -1.28, "HSE06": -0.81, "PBEsol": -1.26}, "initial-state_part_in_r²SCAN_eV": 1.49, "final-state_part_in_r²SCAN_eV": -2.77}], "in_r²SCAN": {"bader_charge_without_and_with_the_hole_e": [0.77, -0.36], "species'_gain_of_bader_electrons_with_the_hole": 0.63, "range_of_the_like_atoms'_initial-state_shifts_from_this_one_eV": [0.0, 0.11], "correction_for_the_hole's_images_already_included_eV": 2.46}}, {"line": "O 1s", "atom": "O3", "which_is": "O in Hacac, bonded to H and C", "atoms_like_it_with_itself": 1, "bond_lengths_ang": {"H": [1.0], "C": [1.31]}, "hydrogen_bonds": ["donated to O, 1.73 Å from the H", "donated to O, 2.17 Å from the H"], "height_over_the_clean_face's_outermost_heavy_atom_ang": 2.5, "rerun": "So r²SCAN and HSE06 were run again from r²SCAN's own ground state, which stops sooner, with less of that transfer, and those are the values here. Where a transfer is real, the first value may be the better one. PBEsol's correction for the images takes the new dipole too. At first r²SCAN gave 538.59 eV.", "doubt": "Its energy was slow to settle, probably as electrons drifted into a level that the hole pulls down. So every functional's value may include some or all of that transfer, and a measured line may be split, or lie higher. ", "binding_energy_eV": {"r²SCAN": 538.7, "HSE06": 538.75, "PBEsol": 538.64}, "shifts": [{"from": "the substrate's own line", "eV": {"r²SCAN": 2.97, "HSE06": 3.08, "PBEsol": 2.64}, "initial-state_part_in_r²SCAN_eV": 1.03, "final-state_part_in_r²SCAN_eV": 1.94}, {"from": "free Hacac's O bonded to H and C", "eV": {"r²SCAN": 0.01, "HSE06": 0.09, "PBEsol": -0.08}, "initial-state_part_in_r²SCAN_eV": 1.58, "final-state_part_in_r²SCAN_eV": -1.57}], "in_r²SCAN": {"bader_charge_without_and_with_the_hole_e": [-1.25, -0.77], "species'_gain_of_bader_electrons_with_the_hole": 0.22, "correction_for_the_hole's_images_already_included_eV": 2.84}}, {"line": "C 1s", "atom": "C4", "which_is": "C in Hacac, bonded to 3 H and C", "atoms_like_it_with_itself": 2, "bond_lengths_ang": {"H": [1.09, 1.1, 1.1], "C": [1.49]}, "height_over_the_clean_face's_outermost_heavy_atom_ang": 2.3, "binding_energy_eV": {"r²SCAN": 290.51, "HSE06": 290.66, "PBEsol": 290.42}, "shifts": [{"from": "free Hacac's C bonded to 3 H and C (the one at 290.88 eV in r²SCAN, 1.50 Å from its heavy neighbour)", "eV": {"r²SCAN": -0.37, "HSE06": -0.28, "PBEsol": -0.46}, "initial-state_part_in_r²SCAN_eV": 1.22, "final-state_part_in_r²SCAN_eV": -1.59}], "in_r²SCAN": {"bader_charge_without_and_with_the_hole_e": [-0.03, -1.14], "species'_gain_of_bader_electrons_with_the_hole": 0.17, "range_of_the_like_atoms'_initial-state_shifts_from_this_one_eV": [0.0, 0.26], "correction_for_the_hole's_images_already_included_eV": 2.82}}, {"line": "C 1s", "atom": "C5", "which_is": "C in Hacac, bonded to H and 2 C", "atoms_like_it_with_itself": 1, "bond_lengths_ang": {"H": [1.08], "C": [1.38, 1.41]}, "height_over_the_clean_face's_outermost_heavy_atom_ang": 3.4, "rerun": "So r²SCAN and HSE06 were run again from r²SCAN's own ground state, which stops sooner, with less of that transfer, and those are the values here. Where a transfer is real, the first value may be the better one. PBEsol's correction for the images takes the new dipole too. At first r²SCAN gave 289.97 eV.", "doubt": "Its energy was slow to settle, probably as electrons drifted into a level that the hole pulls down. So every functional's value may include some or all of that transfer, and a measured line may be split, or lie higher. ", "binding_energy_eV": {"r²SCAN": 290.16, "HSE06": 290.29, "PBEsol": 290.17}, "shifts": [{"from": "free Hacac's C bonded to H and 2 C", "eV": {"r²SCAN": 0.02, "HSE06": 0.13, "PBEsol": -0.07}, "initial-state_part_in_r²SCAN_eV": 1.44, "final-state_part_in_r²SCAN_eV": -1.42}], "in_r²SCAN": {"bader_charge_without_and_with_the_hole_e": [0.12, -1.24], "species'_gain_of_bader_electrons_with_the_hole": 0.22, "correction_for_the_hole's_images_already_included_eV": 2.98}}, {"line": "Cu 2p3/2", "atom": "Cu6", "which_is": "surface Cu bonded to O, and to O of the species", "atoms_like_it_with_itself": 1, "bond_lengths_ang": {"O": [1.84], "species O": [1.85]}, "height_over_the_clean_face's_outermost_heavy_atom_ang": -0.6, "binding_energy_eV": {"r²SCAN": 937.68, "HSE06": 937.74, "PBEsol": 937.67}, "shifts": [{"from": "the substrate's own line", "eV": {"r²SCAN": 0.28, "HSE06": 0.28, "PBEsol": 0.27}, "initial-state_part_in_r²SCAN_eV": -0.02, "final-state_part_in_r²SCAN_eV": 0.3}], "in_r²SCAN": {"bader_charge_without_and_with_the_hole_e": [0.58, 1.14], "correction_for_the_hole's_images_already_included_eV": 2.35}}], "agreement_of_the_functionals": {"shifts_whose_sign_they_agree_on": 6, "shifts_whose_sign_they_disagree_on": 0, "other_shifts_within_0.1_eV_of_zero_in_one_or_more": 2, "their_mean_span": "0.22 eV, or 25% of the shifts' mean size"}, "clean_face's_top_atoms'_binding_energies_in_r²SCAN_eV": ["O bonded to 3 Cu, 0.0 Å deep: 535.11", "Cu bonded to 2 O, 0.7 Å deep: 937.66", "O bonded to 4 Cu, 1.1 Å deep: 536.13", "Cu bonded to O, 1.2 Å deep: 937.54", "O bonded to 4 Cu, 2.5 Å deep: 535.58"], "structure": {"about": "In Å, with z along the outward normal. The atoms with lines are numbered, and the rest of the species and the slab's nearest atoms follow.", "cell_ang": [[11.965, 0.0, 0.0], [-5.982, 10.362, 0.0], [0.0, 0.0, 25.0]], "atoms": ["O1 0.00 0.00 0.00", "C2 0.57 0.08 1.13", "O3 -2.22 -1.08 1.37", "C4 1.97 0.59 1.20", "C5 -0.11 -0.33 2.29", "Cu6 0.57 0.34 -1.73", "C -1.39 -0.84 2.36", "C -2.00 -1.20 3.67", "H 2.00 1.58 0.74", "H 2.62 -0.07 0.62", "H 2.34 0.65 2.22", "H 0.40 -0.22 3.24", "H -2.28 -2.25 3.66", "H -1.33 -1.00 4.50", "H -2.93 -0.63 3.80", "H -1.92 -0.92 0.42", "O -2.34 -1.10 -1.25", "O 1.01 0.48 -3.51", "Cu 2.56 2.62 -1.71", "O 3.94 -1.78 -1.06", "Cu -0.88 -1.97 -1.95", "O 1.10 3.46 -1.08", "Cu -0.53 -0.29 -4.22", "Cu -2.30 0.59 -1.92", "Cu -0.47 2.96 -1.83", "Cu 4.11 -0.13 -1.79", "Cu -3.66 -2.21 -1.78", "Cu 1.04 2.20 -4.20", "Cu 2.49 -0.39 -4.19", "Cu 2.37 -2.35 -1.75", "O 0.67 -2.94 -2.16", "O -2.21 2.42 -2.16", "O 4.07 1.68 -2.18"]}, "run_times": ["the ground state of a slab in VASP, in PBEsol and then r²SCAN and then HSE06, with its answer to a field (111 atoms): 4,664 s on 16 vCPUs (Intel Xeon).", "a core hole of a slab in VASP, in PBEsol and then r²SCAN and then HSE06, 6 runs (111 atoms): 2,495 to 3,077 s each on 16 vCPUs (AMD EPYC).", "a core hole of a slab in VASP, in r²SCAN and then HSE06, 2 runs (111 atoms): 3,148 to 3,602 s each on 16 vCPUs (AMD EPYC)."]}